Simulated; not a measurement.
{"formula": "MgNiRh4Al2", "space_group": "P4/mmm", "property": "electric field gradients and quadrupole couplings", "method": {"name": "r²SCAN", "program": "our DFT code", "known_error": "In our tests on 74 crystals, none a known magnet or with a U, 83 quadrupole couplings lay typically 10% from the measured ones, but small ones can be far off, and in four salts with nearly degenerate d orbitals Fe's Mössbauer splittings were mostly 1.6 to 3 times too large."}, "notes": ["The gradients are for atoms at rest. Vzz is the tensor's principal value of largest size. A coupling is the size of eQVzz/h, for the isotope's tabulated quadrupole moment Q (Stone, IAEA, INDC(NDS)-0833, 2021). A site's number counts its element's sites in the structure's order.", "The gradient at Ni is less sure than the known error says. In our repeats of gradients over 0.3 × 10²¹ V/m² that passed our other checks, our DFT code's and VASP's sizes differed by over a quarter at 17 of 48 sites of Ni and 12 of 44 of Ir, against 4% of all others.", "The gradients are those of the magnetic state, whose order, uneven filling of the orbitals or slight distortion can give a site a gradient or an asymmetry that the structure's symmetry forbids. Where it makes a site's atoms differ, the largest is given. An NQR line leaves out the hyperfine field of that order, which would split it.", "The remaining notes are on the crystal's structure and ground state.", "r²SCAN can give a metal moments that are too large, or that the real one lacks, and can choose the wrong order."], "caution": "Some of these results are doubtful; see the notes after them.", "structure": {"cell": {"a": 4.222, "c": 5.975}, "sites": [["Mg", "1a", 0, 0, 0], ["Ni", "1d", 0.5, 0.5, 0.5], ["Rh", "4i", 0, 0.5, 0.2583], ["Al", "1b", 0, 0, 0.5], ["Al", "1c", 0.5, 0.5, 0]], "relaxed_in": "r²SCAN", "starting_structure": "a calculated one from the Open Quantum Materials Database"}, "values": {"sites": {"Mg": {"Vzz_1e21_V_per_m2": -0.07, "asymmetry": 0.0, "isotope": "25Mg", "quadrupole_coupling_size_MHz": 0.359, "highest_NQR_line_MHz": 0.108}, "Ni": {"Vzz_1e21_V_per_m2": 1.45, "asymmetry": 0.0, "isotope": "61Ni", "quadrupole_coupling_size_MHz": 5.69, "highest_NQR_line_MHz": 2.84}, "Rh": {"Vzz_1e21_V_per_m2": 0.55, "asymmetry": 0.34}, "Al1": {"Vzz_1e21_V_per_m2": -0.3, "asymmetry": 0.0, "Vzz_axis": "along c", "isotope": "27Al", "quadrupole_coupling_size_MHz": 1.07, "highest_NQR_line_MHz": 0.321}, "Al2": {"Vzz_1e21_V_per_m2": 0.34, "asymmetry": 0.0, "Vzz_axis": "along c", "isotope": "27Al", "quadrupole_coupling_size_MHz": 1.2, "highest_NQR_line_MHz": 0.361}}}, "ground_state": {"method": "r²SCAN", "program": "our DFT code", "energy_above_hull_meV_per_atom": 21, "magnetic_order": "ferromagnetic"}, "notes_on_the_results": {"notes": ["By Löwdin's projections, Al1's p orbital along the axis of Vzz holds 0.81 electrons, and the two across it 0.77 each on average; Al2's p orbital along the axis of Vzz holds 0.80 electrons, and the two across it 0.84 each on average. These counts move charge from anions to cations, so they compare only between sites with like neighbours, and to about 0.03 electron. In our tests an imbalance of under 0.2 electron followed the gradient poorly.", "At Mg, Ni and Rh, a coarser mesh of k-points may change the gradient by up to a quarter, or by 0.04 × 10²¹ V/m² where it is small."]}, "run_times": {"this_property": ["Our DFT code, r²SCAN single point with electric field gradients, 2 runs (8 atoms, spin-polarised): 26 s (1,694 k-points) and 47 s (3,600 k-points) on 16 vCPUs (AMD EPYC).", "Our DFT code, r²SCAN single point (8 atoms, 810 k-points, spin-polarised): 64 s on 4 vCPUs (AMD EPYC).", "Together these used 24 vCPU-minutes."]}}